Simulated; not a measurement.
{"material": "Pd(001) on LaAlO₃(10−10) (rhombohedral perovskite structure)", "family": "metal films on oxides and halides", "design": {"metal": "Pd(001)", "substrate": "LaAlO3(10-10)"}, "interface": "Pd(001) on LaAlO₃(10−10) (rhombohedral perovskite structure)", "metal_structure": "fcc", "model": "A clean film on a clean face, at 0 K. It is strained to a common cell with at least six of its atoms to a layer, and never to a smaller one or a multiple of that, even where the two lattices match, so it usually meets the face at many different sites. The work of adhesion is the work to part them, or twice the metal's surface energy if that is less. The contact angle follows from it by the Young–Dupré equation.", "method": "r²SCAN+rVV10 with PAW at 450 eV, in the DFT code. The learned potential PET-MAD searched for the face's reconstruction and the film's placing, and DFT relaxed the lowest that it found, with the ceramic's lower half held and the film's outer layers rigid. There is no dipole correction. Each material's crystal and surface energy, and an insulator's band edges, were calculated once beforehand, and aren't among this design's timed runs.", "check_against_measurements": {"summary": "The work of adhesion was compared with published wetting, mostly read at second hand (Harding 1970, Ogino 1973, Li 1992, Gladkikh 2015, and others). Nearly all is of liquid drops, whose works were divided by 0.78, the median ratio of the liquids' measured tensions to the calculated surface energies. On 46 pairs, changes were 0.73 J/m² off, against 0.84 for predicting none, but changes of substrate alone were no better than predicting none, and Fe, Co and Ni on silica came out about 1 J/m² too low. So the least change is supported only for a change of metal. A single contact angle, fitted to all pairs, does better, at 0.60. Pairs that reacted in the laboratory were left out, though some are allowed here, such as Ti on MgO. The angle was not scored, and the height and the barrier are unchecked. Three pairs that were found later, on Y₂O₃ and BaTiO₃, were missed by 0.4 to 0.6 J/m², and leave those figures nearly as they are. Only 16 of the listed crystals were compared, so the rest are unchecked, as are films of Sb, Bi and compounds.", "properties": {"work of adhesion": {"bar": "missed, with an error in a change of 0.73 J/m² where at most 0.45 was allowed, and 73% of signs right where 80% were needed", "least_change_taken_as_resolved": "0.8 J/m²"}}, "failed": {"a work of adhesion's change between two substrates": "an error in a change of 0.68 J/m², against a bar of 0.45 and 0.60 for predicting no change"}}, "known_limit": "The work to part is the strained film's, while the metal's surface energy is the unstrained one. The contact angle, the cap on the work of adhesion and any interface energy therefore mix the two, and may be biased where the strain changes the film's area by over 5%, as it does in this cell. The size of that bias wasn't calculated.", "work_of_adhesion_J_per_m2": 1.28, "work_to_part_J_per_m2": 1.28, "work_to_part_before_sides_relax_J_per_m2": 1.73, "work_to_part_by_PET_MAD_J_per_m2": 0.86, "given_back_as_sides_relax_J_per_m2": {"film": 0.09, "ceramic": 0.36}, "contact_angle_degrees": 113, "metal_surface_energy_J_per_m2": 2.1, "ceramic_surface_energy_mean_of_both_faces_J_per_m2": 1.86, "first_layer_above_highest_ceramic_atom_angstrom": 1.63, "first_layer_to_nearest_ceramic_atom": {"Pd–O": {"least_angstrom": 2.14, "mean_angstrom": 2.62, "film_atoms": 10, "film_atoms_near_the_least": 5, "near_means_within_angstrom": 0.35}, "Pd–La": {"least_angstrom": 2.69, "mean_angstrom": 3.41, "film_atoms": 10, "film_atoms_near_the_least": 3, "near_means_within_angstrom": 0.35}, "Pd–Al": {"least_angstrom": 2.63, "mean_angstrom": 3.37, "film_atoms": 10, "film_atoms_near_the_least": 4, "near_means_within_angstrom": 0.35}}, "in_the_top_angstrom_of_a_cell_of_the_bare_face": "2 O and 2 La", "area_angstrom2": 70.0, "film_principal_strains": [-0.0273, -0.0496], "angle_as_laid_between_film_shortest_in_plane_bond_and_face_shortest_repeat_degrees": 0.0, "k_mesh": [5, 2, 1], "electron_barrier_with_HSE06_edges_eV": 2.55, "ceramic_HSE06_gap_on_its_mesh_eV": 5.29, "barrier_range_over_the_middle_atoms_eV": 0.42, "barrier_definition": "The bulk's HSE06 conduction edge, lined up on the electrostatic potential at the slab's middle atoms, less the slab's r²SCAN+rVV10 Fermi level. The range is the span of those atoms' line-ups. That span is between single sites of a thin, relaxed slab, and isn't the mean's error. In 173 test designs the innermost atoms alone moved the mean by at most about 0.25 eV.", "bulk_HSE06_and_r2SCAN_edges_seconds_on_16_CPUs": 36, "crystals": ["LaAlO₃ is indexed in R-3c, with a = 5.353 Å, c = 13.077 Å, as DFT relaxed it. It started from the Crystallography Open Database's entry 1521190, which PET-MAD relaxed first."], "structure_relaxed_by_PET_MAD": {"cell_angstrom": [[-2.028, 4.954, 0.0], [-12.102, -4.954, 0.0], [0.0, 0.0, 28.223]], "elements": ["O", "O", "O", "La", "La", "Al", "Al", "O", "O", "O", "O", "O", "O", "La", "La", "Al", "Al", "O", "O", "O", "O", "O", "O", "La", "La", "Al", "Al", "O", "O", "O", "O", "O", "O", "La", "La", "Al", "Al", "O", "O", "O", "O", "O", "O", "La", "La", "Al", "Al", "O", "O", "O", "O", "O", "O", "La", "La", "Al", "Al", "O", "O", "O", "Pd", "Pd", "Pd", "Pd", "Pd", "Pd", "Pd", "Pd", "Pd", "Pd", "Pd", "Pd", "Pd", "Pd", "Pd", "Pd", "Pd", "Pd", "Pd", "Pd", "Pd", "Pd", "Pd", "Pd", "Pd", "Pd", "Pd", "Pd", "Pd", "Pd", "Pd", "Pd", "Pd", "Pd", "Pd", "Pd", "Pd", "Pd", "Pd", "Pd"], "positions_angstrom": [[-9.143, -3.412, 5.501], [-4.887, 3.45, 5.5], [-2.165, 1.704, 6.619], [-9.204, 1.975, 6.414], [-1.154, -0.43, 6.414], [-4.099, -1.662, 6.667], [-12.167, 0.79, 6.666], [-8.427, -0.256, 6.62], [-12.676, -0.862, 6.94], [-5.618, -0.837, 6.94], [-6.52, 1.701, 7.312], [-11.534, -3.302, 7.31], [-11.018, 1.032, 8.05], [-4.028, 1.285, 8.011], [-10.05, -1.262, 8.011], [-1.026, 2.49, 7.869], [-7.066, -0.016, 7.87], [-3.108, -1.03, 8.05], [-7.554, -1.738, 8.636], [-2.582, 3.373, 8.636], [-1.46, 0.888, 8.992], [-8.498, 0.82, 8.993], [-5.961, 0.223, 9.473], [-11.146, -4.558, 9.594], [-7.12, 2.866, 9.595], [-10.082, 1.654, 9.596], [-2.006, -0.817, 9.596], [-12.173, -1.861, 9.473], [-4.518, 2.408, 10.194], [-9.612, -2.408, 10.194], [-10.573, 0.057, 10.511], [-3.475, -0.02, 10.504], [-2.95, 4.366, 11.128], [-8.024, -0.406, 11.036], [-1.992, 2.094, 11.023], [-5.054, 0.837, 11.071], [-11.089, -1.661, 11.076], [-7.147, -2.708, 11.147], [-11.61, -3.359, 11.689], [-6.644, 1.654, 11.645], [-5.555, -0.765, 11.978], [-12.569, -0.871, 11.978], [-10.02, -1.501, 12.714], [-3.072, -1.179, 12.751], [-11.09, 1.174, 12.74], [-14.149, 0.008, 12.713], [-6.047, -2.485, 12.719], [-4.192, 1.481, 12.68], [-8.55, 0.742, 13.257], [-1.559, 0.931, 13.221], [-2.546, 3.361, 13.596], [-7.532, -1.693, 13.618], [-6.786, 2.701, 14.054], [-12.12, -2.053, 14.123], [-6.082, 0.421, 14.137], [-8.986, -0.774, 14.066], [-2.961, 1.682, 14.02], [-11.055, -4.303, 14.117], [-3.639, 0.256, 14.854], [-10.49, -0.296, 14.911], [-14.238, -4.483, 16.408], [-12.474, -2.381, 16.755], [-9.874, -1.588, 16.597], [-7.424, -0.566, 16.607], [-17.032, -4.401, 16.734], [-15.223, -1.957, 16.337], [-13.421, 0.176, 16.352], [-10.818, 0.992, 16.572], [-8.34, 1.946, 16.597], [-17.988, -1.914, 16.545], [-16.349, -2.727, 18.707], [-13.978, -1.723, 18.771], [-11.56, -0.712, 18.694], [-9.094, 0.211, 18.69], [-6.663, 1.215, 18.663], [-15.368, -5.25, 18.753], [-12.955, -4.255, 18.671], [-10.566, -3.226, 18.656], [-8.132, -2.295, 18.651], [-5.698, -1.292, 18.694], [-14.667, -3.491, 20.777], [-12.246, -2.5, 20.777], [-9.826, -1.51, 20.777], [-7.405, -0.519, 20.777], [-17.087, -4.482, 20.777], [-15.681, -1.014, 20.777], [-13.26, -0.023, 20.777], [-10.84, 0.968, 20.777], [-8.419, 1.958, 20.777], [-18.101, -2.005, 20.777], [-16.384, -2.748, 22.723], [-13.964, -1.757, 22.723], [-11.543, -0.766, 22.723], [-9.123, 0.224, 22.723], [-6.702, 1.215, 22.723], [-15.37, -5.225, 22.723], [-12.95, -4.234, 22.723], [-10.529, -3.244, 22.723], [-8.109, -2.253, 22.723], [-5.688, -1.262, 22.723]]}, "structure_relaxed_by_DFT": {"cell_angstrom": [[-2.028, 4.954, 0.0], [-12.102, -4.954, 0.0], [0.0, 0.0, 28.223]], "elements": ["O", "O", "O", "La", "La", "Al", "Al", "O", "O", "O", "O", "O", "O", "La", "La", "Al", "Al", "O", "O", "O", "O", "O", "O", "La", "La", "Al", "Al", "O", "O", "O", "O", "O", "O", "La", "La", "Al", "Al", "O", "O", "O", "O", "O", "O", "La", "La", "Al", "Al", "O", "O", "O", "O", "O", "O", "La", "La", "Al", "Al", "O", "O", "O", "Pd", "Pd", "Pd", "Pd", "Pd", "Pd", "Pd", "Pd", "Pd", "Pd", "Pd", "Pd", "Pd", "Pd", "Pd", "Pd", "Pd", "Pd", "Pd", "Pd", "Pd", "Pd", "Pd", "Pd", "Pd", "Pd", "Pd", "Pd", "Pd", "Pd", "Pd", "Pd", "Pd", "Pd", "Pd", "Pd", "Pd", "Pd", "Pd", "Pd"], "positions_angstrom": [[-9.143, -3.412, 5.501], [-4.887, 3.45, 5.5], [-2.165, 1.704, 6.619], [-9.204, 1.975, 6.414], [-1.154, -0.43, 6.414], [-4.099, -1.662, 6.667], [-12.167, 0.79, 6.666], [-8.427, -0.256, 6.62], [-12.676, -0.862, 6.94], [-5.618, -0.837, 6.94], [-6.52, 1.701, 7.312], [-11.534, -3.302, 7.31], [-11.018, 1.032, 8.05], [-4.028, 1.285, 8.011], [-10.05, -1.262, 8.011], [-1.026, 2.49, 7.869], [-7.066, -0.016, 7.87], [-3.108, -1.03, 8.05], [-7.554, -1.738, 8.636], [-2.582, 3.373, 8.636], [-1.46, 0.888, 8.992], [-8.498, 0.82, 8.993], [-5.961, 0.223, 9.473], [-11.146, -4.558, 9.594], [-7.12, 2.866, 9.595], [-10.082, 1.654, 9.596], [-2.006, -0.817, 9.596], [-12.173, -1.861, 9.473], [-4.518, 2.408, 10.194], [-9.612, -2.408, 10.194], [-10.569, 0.062, 10.532], [-3.469, -0.024, 10.514], [-2.947, 4.355, 11.135], [-8.038, -0.414, 11.04], [-1.998, 2.089, 11.024], [-5.055, 0.835, 11.062], [-11.091, -1.666, 11.071], [-7.145, -2.703, 11.154], [-11.605, -3.362, 11.69], [-6.638, 1.653, 11.661], [-5.542, -0.766, 11.984], [-12.561, -0.879, 11.985], [-10.001, -1.508, 12.715], [-3.053, -1.186, 12.721], [-11.078, 1.18, 12.735], [-14.137, 0.001, 12.714], [-6.041, -2.485, 12.724], [-4.182, 1.486, 12.669], [-8.561, 0.749, 13.258], [-1.55, 0.918, 13.21], [-2.532, 3.344, 13.596], [-7.512, -1.674, 13.619], [-6.781, 2.687, 14.075], [-12.106, -2.063, 14.116], [-6.058, 0.414, 14.116], [-8.977, -0.77, 14.064], [-2.953, 1.661, 14.0], [-11.05, -4.296, 14.115], [-3.627, 0.218, 14.797], [-10.495, -0.303, 14.89], [-14.256, -4.526, 16.39], [-12.478, -2.419, 16.754], [-9.862, -1.567, 16.541], [-7.445, -0.505, 16.589], [-17.059, -4.42, 16.728], [-15.256, -2.012, 16.292], [-13.445, 0.119, 16.331], [-10.876, 0.999, 16.544], [-8.405, 1.991, 16.544], [-18.037, -1.939, 16.456], [-16.399, -2.706, 18.664], [-14.02, -1.721, 18.718], [-11.595, -0.71, 18.639], [-9.148, 0.234, 18.637], [-6.72, 1.246, 18.636], [-15.39, -5.231, 18.712], [-12.972, -4.259, 18.644], [-10.57, -3.224, 18.617], [-8.142, -2.262, 18.613], [-5.711, -1.263, 18.649], [-14.689, -3.475, 20.714], [-12.268, -2.484, 20.714], [-9.848, -1.493, 20.714], [-7.427, -0.503, 20.714], [-17.109, -4.466, 20.714], [-15.703, -0.998, 20.714], [-13.282, -0.007, 20.714], [-10.862, 0.984, 20.714], [-8.441, 1.974, 20.714], [-18.123, -1.989, 20.714], [-16.406, -2.732, 22.66], [-13.986, -1.741, 22.66], [-11.565, -0.75, 22.66], [-9.145, 0.24, 22.66], [-6.724, 1.231, 22.66], [-15.392, -5.209, 22.66], [-12.972, -4.218, 22.66], [-10.551, -3.227, 22.66], [-8.131, -2.236, 22.66], [-5.71, -1.246, 22.66]]}, "run_times": ["search of a film's placings with PET-MAD (100 atoms): 109 s on 16 vCPUs (AMD EPYC).", "r²SCAN+rVV10 relaxation of a slab, 5 runs (40 to 100 atoms): 91 to 343 s each on 16 vCPUs (AMD EPYC).", "r²SCAN+rVV10 levels of a slab (100 atoms): 62 s on 16 vCPUs (AMD EPYC)."]}